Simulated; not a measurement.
{"formula": "Cd2P3I", "space_group": "C2/c", "property": "Seebeck coefficient against doping and temperature", "of": {"carriers": "holes"}, "method": {"name": "Boltzmann equation at a constant relaxation time, on r²SCAN's bands with spin–orbit coupling", "program": "The DFT code and BoltzTraP2 26.3.1", "known_error": "In our only tests with gaps over 1 eV in r²SCAN, on three oxides and TiCoSb, whose gaps reach 2.2 eV, it fell short of all 14 measured coefficients, typically by a third."}, "notes": ["BoltzTraP2 interpolated the bands from 470 k-points that symmetry leaves distinct, and misses further points near the edges by about 2 meV.", "Each mass is that of one parabolic band with as many holes and the same conductivity or Seebeck coefficient.", "The values without an axis are for grains of all orientations side by side. In so low a symmetry the axes are the conductivity's principal ones, which are found anew at each doping and temperature.", "While one sign of carrier conducts, the coefficient depends on how the relaxation time changes with energy, and not on its length. The second set of values has scattering in proportion to the density of states, which in doped crystals missed measurements by more, nearly always falling short, and sometimes had the wrong sign.", "Doping only moves the Fermi level in the static crystal's bands, which is crude at 10²¹ per cm³. Phonon drag and polarons are left out, and whether the crystal can be so doped or so heated isn't calculated.", "The remaining notes are on the crystal's structure and ground state.", "A measured crystal that otherwise matches it is reported with a distortion to a lower symmetry, which the calculated one lacks.", "The gap in r²SCAN is typically 20 to 30% too narrow, by our tests."], "structure": {"cell": {"a": 8.32, "b": 9.355, "c": 7.581, "beta": 99.5}, "sites": [["Cd", "8f", 0.2485, 0.1422, 0.221], ["P", "4e", 0, 0.305, 0.25], ["P", "8f", 0.1105, 0.4545, 0.461], ["I", "4e", 0, 0.8788, 0.25]], "relaxed_in": "r²SCAN", "starting_structure": "a measured one from the Crystallography Open Database"}, "values": {"net_doping_per_cm3": [1e+18, 1e+19, 1e+20, 1e+21], "seebeck_coefficient_microvolt_per_K": {"300 K": [512, 317, 150, 67], "600 K": [642, 445, 258, 111], "900 K": [707, 511, 317, 141]}, "seebeck_coefficient_with_scattering_by_density_of_states_microvolt_per_K": {"300 K": [436, 242, 73, 28], "600 K": [544, 347, 161, 58], "900 K": [612, 421, 230, 89]}, "seebeck_coefficient_by_axis_microvolt_per_K": {"best conducting": {"300 K": [513, 319, 150, 66], "600 K": [643, 446, 259, 115], "900 K": [711, 514, 320, 146]}, "second": {"300 K": [512, 317, 152, 70], "600 K": [644, 447, 260, 110], "900 K": [707, 511, 316, 138]}, "third": {"300 K": [507, 313, 146, 64], "600 K": [636, 439, 252, 103], "900 K": [698, 502, 308, 130]}}, "conductivity_over_relaxation_time_1e18_per_ohm_m_s": {"300 K": [0.039, 0.39, 3.4, 22], "600 K": [0.029, 0.29, 2.7, 20], "900 K": [0.023, 0.23, 2.2, 19]}, "conductivity_over_relaxation_time_by_axis_1e18_per_ohm_m_s": {"best conducting": {"300 K": [0.062, 0.61, 5.5, 34], "600 K": [0.046, 0.46, 4.3, 33], "900 K": [0.037, 0.37, 3.6, 30]}, "second": {"300 K": [0.034, 0.34, 3.0, 20], "600 K": [0.026, 0.25, 2.4, 18], "900 K": [0.021, 0.21, 2.0, 17]}, "third": {"300 K": [0.021, 0.21, 1.8, 11], "600 K": [0.015, 0.15, 1.4, 10], "900 K": [0.011, 0.11, 1.1, 8.8]}}, "undoped_seebeck_coefficient_microvolt_per_K": {"900 K": -433}, "undoped_seebeck_coefficient_with_scattering_by_density_of_states_microvolt_per_K": {"900 K": -739}, "undoped_seebeck_coefficient_by_axis_microvolt_per_K": {"best conducting": {"900 K": -428}, "second": {"900 K": -335}, "third": {"900 K": -580}}, "undoped_conductivity_over_relaxation_time_1e18_per_ohm_m_s": {"900 K": 0.0014}, "undoped_conductivity_over_relaxation_time_by_axis_1e18_per_ohm_m_s": {"best conducting": {"900 K": 0.0018}, "second": {"900 K": 0.0014}, "third": {"900 K": 0.001}}, "undoped_carriers_of_each_sign_per_cm3": {"900 K": 1.5e+16}, "fermi_level_below_the_valence_band_top_eV": {"300 K": [-0.09, -0.03, 0.05, 0.19], "600 K": [-0.25, -0.13, 0.0, 0.17], "900 K": [-0.44, -0.26, -0.08, 0.14]}, "conductivity_mass_in_electron_masses": {"300 K": [0.72, 0.73, 0.82, 1.3], "600 K": [0.98, 0.99, 1.0, 1.4], "900 K": [1.2, 1.2, 1.3, 1.5]}, "seebeck_mass_in_electron_masses": {"300 K": [1.2, 1.2, 1.3, 2.3], "600 K": [1.6, 1.6, 1.7, 2.1], "900 K": [1.8, 1.8, 1.8, 1.9]}, "highest_power_factor_over_relaxation_time_1e10_W_per_m_K2_s": {"300 K": 10, "600 K": 27, "900 K": 38}, "doping_at_that_power_factor_per_cm3": {"300 K": 7e+20, "600 K": 6e+20, "900 K": 7e+20}, "seebeck_coefficient_at_that_power_factor_microvolt_per_K": {"300 K": 80, "600 K": 138, "900 K": 166}, "with_a_coefficient_of_at_least_100_microvolt_per_K": {"highest_power_factor_over_relaxation_time_1e10_W_per_m_K2_s": {"300 K": 9.4}, "doping_at_that_power_factor_per_cm3": {"300 K": 3e+20}, "seebeck_coefficient_at_that_power_factor_microvolt_per_K": {"300 K": 101}}, "gap_of_these_bands_eV": 1.41}, "ground_state": {"method": "r²SCAN", "program": "dft", "energy_above_hull_meV_per_atom": 4, "magnetic_order": "none"}, "notes_on_the_results": {"notes": ["The bands have a gap of 1.41 eV, against a gap of 1.41 eV without spin–orbit coupling.", "Within 0.3 eV of their top, the valence bands have maxima at a point near k = (0.73, 0, −0.21) (2 valleys). Here k is in the reciprocal axes of the conventional cell. Valleys with a barrier of under 15 meV between them count as one.", "The undoped values hang on the gap, and the coefficient above all on the assumption that electrons and holes have the same relaxation time. At 900 K they hold only for a perfect crystal, since a real one's defects can outnumber so few carriers. At 300 and 600 K the gap is too wide for the sums to give them.", "The highest power factor is sought among the dopings of 10¹⁷ to 10²¹ per cm³ that give the coefficient the carriers' own sign, and leave the Fermi level within 0.5 eV of the gap. At 300 K its coefficient is under 100 μV/K in size, so the carriers' own conduction of heat would leave a poor thermoelectric.", "The remaining notes are on the crystal's structure and ground state.", "The crystal's relaxation began in space group Cc with 12 atoms in the primitive cell, and ended within 0.03 Å of the higher symmetry of space group C2/c."]}, "run_times": {"this_property": ["r²SCAN+SOC single point with band energies, 4 runs (12 atoms, 32 k-points): from 43 s (bands at 44 k-points) to 2.8 min (bands at 202 k-points) on 16 vCPUs (Intel Xeon), summing to 6.9 min.", "BoltzTraP2, band interpolation and Boltzmann transport (12 atoms, 8 bands, 470 irreducible k-points): 4 s on 4 vCPUs (Intel Xeon).", "BoltzTraP2, band interpolation and search for valleys (12 atoms, 8 bands, 470 irreducible k-points): 3 s on 4 vCPUs (Intel Xeon).", "Together these used 1.8 vCPU-hours."]}}